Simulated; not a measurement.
{"formula": "SrCaLaBiO6", "space_group": "Pc", "property": "effective masses", "method": {"name": "r²SCAN without spin–orbit coupling or phonons, as the bare bands' conductivity masses, averaged over each edge's carriers at 300 K", "program": "The DFT code and BoltzTraP2 26.3.1", "known_error": "We have no test on bands as narrow as its holes', whose masses depend strongly on the functional, and whose real carriers often hop as small polarons, while in our tests the electrons' masses of 12 semiconductors were 8% off HSE06's."}, "notes": ["A carrier's mass is the harmonic mean over directions.", "The distance to the next band is the least at one k-point, among the states within 0.1 eV of the edge.", "Spin–orbit coupling on its heavy atoms can change the masses markedly.", "Coordinates of k are in the reciprocal axes of the conventional cell.", "The remaining notes are on the crystal's structure and ground state.", "The gap in r²SCAN is typically 20 to 30% too narrow, by our tests."], "caution": "Some of these results are doubtful; see the notes after them.", "values": {"electron_mass_mₑ": 0.98, "electron_masses_by_direction_mₑ": {"along b": 0.83, "at 6° from a": 1.1, "at 6° from the normal to the ab plane": 1.1}, "electron_density_of_states_mass_mₑ": 0.95, "effective_density_of_conduction_states_at_300_K_per_cm3": 2.3e+19, "conduction_bottom_at": "Γ", "distance_to_the_next_conduction_band_eV": 0.03, "hole_mass_mₑ": 5.7, "hole_masses_by_direction_mₑ": {"along b": 4.3, "at 8° from a": 6.3, "at 8° from the normal to the ab plane": 7.2}, "hole_density_of_states_mass_mₑ": 7.6, "effective_density_of_valence_states_at_300_K_per_cm3": 5.3e+20, "valence_top_at": "near k = (0.03, 0.5, −0.41)", "distance_to_the_next_valence_band_eV": 0.0}, "structure": {"cell": {"a": 5.848, "b": 6.068, "c": 10.244, "beta": 124.91}, "sites": [["Sr", "2a", 0, 0.2026, 0], ["Ca", "2a", 0.2636, 0.2455, 0.7499], ["La", "2a", 0.5267, 0.3075, 0.497], ["Bi", "2a", 0.7635, 0.2472, 0.2504], ["O", "2a", 0.1213, 0.2057, 0.4868], ["O", "2a", 0.4259, 0.301, 0.013], ["O", "2a", 0.5271, 0.0657, 0.3085], ["O", "2a", 0.632, 0.474, 0.8147], ["O", "2a", 0.8737, 0.0463, 0.6877], ["O", "2a", 0.9993, 0.4439, 0.201]], "relaxed_in": "r²SCAN", "starting_structure": "a calculated one from the Materials Project"}, "ground_state": {"method": "r²SCAN", "program": "dft", "energy_above_hull_meV_per_atom": 0, "magnetic_order": "none"}, "notes_on_the_results": {"notes": ["HSE06 puts the valence top at zone-boundary point k = (0.5, 0, −1), so the holes' masses may differ from these."]}, "run_times": {"this_property": ["r²SCAN single point with band energies, 5 runs (20 atoms, 36 k-points): from 24 s (bands at 63 k-points) to 55 s (bands at 320 k-points) on 16 vCPUs (AMD EPYC), summing to 3.5 min.", "r²SCAN single point with band energies (20 atoms, 36 k-points, bands at 1 k-point): 25 s on 4 vCPUs (AMD EPYC).", "BoltzTraP2, band interpolation and Boltzmann transport (20 atoms, 10 bands, 506 irreducible k-points): 7 s on 4 vCPUs (AMD EPYC).", "Together these used 57 vCPU-minutes."]}}